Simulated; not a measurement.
{"formula": "TiCr3Al2C2", "space_group": "P3m1", "property": "altermagnetism and spin splitting", "method": {"name": "r²SCAN", "program": "dft", "known_error": "Its classing of a given order agreed with a second analysis for all 137 antiferromagnets in our tests, so it is as sure as the calculated order and structure."}, "notes": ["The remaining notes are on the crystal's structure and ground state.", "r²SCAN puts the magnetic metals Cr, Fe and Co too low in energy beside many of their compounds, so one that has been made can seem unstable, most of all where that element is among its competing phases.", "r²SCAN can give a metal moments that are too large, or that the real one lacks, and can choose the wrong order."], "caution": "The crystal's structure or ground state is in some doubt; see the notes after the results.", "structure": {"cell": {"a": 2.902, "c": 13.006}, "sites": [["Ti", "1a", 0, 0, 0], ["Cr", "1a", 0, 0, 0.3355], ["Cr", "1b", "1/3", "2/3", 0.5004], ["Cr", "1b", "1/3", "2/3", 0.8244], ["Al", "1a", 0, 0, 0.6615], ["Al", "1b", "1/3", "2/3", 0.1765], ["C", "1c", "2/3", "1/3", 0.4169], ["C", "1c", "2/3", "1/3", 0.9054]], "relaxed_in": "r²SCAN", "starting_structure": "a calculated one from the Materials Project"}, "values": {"is_altermagnet": false, "largest_spin_moment_within_a_sphere_μB": 1.44}, "ground_state": {"method": "r²SCAN", "program": "dft", "energy_above_hull_meV_per_atom": 96, "magnetic_order": "antiferromagnetic"}, "notes_on_the_results": {"notes": ["In the calculated order, spins are opposed in 2/3 of the Cr1–Cr2 pairs at 2.72 Å and in 2/3 of the Cr1–Cr1 pairs at 2.90 Å. An element's sites are numbered as they come in the structure. The real crystal's pattern can be another.", "It isn't an altermagnet, since a translation takes one spin's atoms to the other's, which makes the two spins' bands the same at every k-point. None of the orders that were searched is one.", "The remaining notes are on the crystal's structure and ground state.", "In its magnetic order, a distortion strains the crystal by up to 0.6% and shifts atoms by up to 0.03 Å, which is averaged out in the structure that is given."]}}